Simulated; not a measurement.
{"formula": "MgFeF5", "space_group": "C2/c", "property": "phonon spectrum", "method": {"name": "harmonic phonons by finite displacements in r²SCAN+U", "program": "Our DFT code for the forces and phonopy 4.13 for the interpolation, with our own scripts for the force constants and sums", "known_error": "In our tests of r²SCAN, 11 of 136 crystals with a measured structure had an imaginary mode, and in 7 crystals whose lowest mode was at 20i to 73i cm⁻¹, VASP's lay within 9 cm⁻¹ of it."}, "notes": ["The force constants are from frozen waves at 8 distinct wavevectors, on a superlattice that is at least 10 Å across.", "Its magnetic state has less symmetry than its space group, as has any distortion that comes with it, which can split modes, and where it makes two kinds of one named point, the softer is listed.", "The LO–TO splitting is from Born charges and ε∞ found by perturbation theory in our DFT code with PBEsol+U, on the crystal as relaxed in PBEsol+U, with a U of 3.5 eV on Fe, so the longitudinal modes and the highest frequency are less sure than the rest.", "The optical frequencies at Γ are without the shift of the longitudinal modes.", "The zone's boundary is listed only where a wave doubles the cell.", "The dispersion's lines are in the reciprocal axes of the conventional cell, and run from Γ up to the wave that doubles the primitive cell. A point with * is interpolated, which is least sure for the lowest branches, and can make a real mode imaginary. At ζ = 0 the longitudinal modes have their shift for that direction. A mode with * that lies below the lowest calculated one may be the interpolation's own error. The moments make some equivalent directions unlike. Each line is only one of those, and its indices don't say which.", "A negative frequency is an imaginary one.", "Wavevectors q are in the reciprocal axes of the conventional cell.", "The remaining notes are on the crystal's structure and ground state.", "In our tests on five chlorides and bromides, the gap in r²SCAN with a U was up to 1.5 eV too narrow. We have tested no fluoride, whose gap may be several eV too narrow.", "r²SCAN+U can choose the wrong magnetic order, or give one to a crystal that really has none."], "caution": "Some of these results are doubtful; see the notes after them.", "values": {"has_imaginary_modes": true, "most_imaginary_frequency_cm-1": -90, "most_imaginary_at": "q = (1/2, 1/2, 0)", "highest_frequency_cm-1": 723, "optical_frequencies_at_gamma_cm-1": [-47, 57, 78, 96, 110, 118, 138, 157, 162, 167, 181, 186, 211, 213, 234, 243, 253, 255, 260, 283, 285, 289, 299, 317, 324, 335, 353, 419, 428, 447, 447, 469, 504, 506, 515, 583, 594, 604, 640], "highest_longitudinal_frequency_at_gamma_cm-1": 723, "frequencies_at_zone_boundary_cm-1": {"q = (1/2, 1/2, 0)": [-90, 43, 91, 98, 114, 118, 125, 126, 138, 161, 167, 172, 174, 180, 180, 196, 202, 209, 222, 230, 230, 256, 261, 278, 303, 311, 327, 349, 371, 382, 390, 419, 434, 467, 468, 517, 529, 552, 580, 607, 651, 654], "q = (1, 0, 0)": [-75, 53, 81, 87, 105, 119, 120, 121, 125, 161, 164, 168, 188, 199, 200, 209, 210, 216, 224, 232, 245, 249, 275, 277, 282, 284, 321, 333, 339, 355, 435, 445, 446, 490, 515, 516, 518, 543, 584, 588, 602, 635], "q = (1/2, 1/2, 1/2)": [20, 54, 65, 95, 113, 114, 123, 131, 140, 142, 160, 161, 165, 176, 202, 209, 211, 216, 232, 234, 258, 258, 265, 273, 292, 300, 332, 335, 367, 369, 401, 414, 440, 446, 487, 505, 547, 550, 601, 609, 636, 638], "q = (0, 0, 1/2)": [37, 37, 76, 76, 86, 86, 108, 108, 118, 118, 140, 140, 169, 169, 214, 214, 233, 233, 248, 248, 274, 274, 277, 277, 306, 306, 323, 323, 369, 369, 398, 398, 469, 469, 498, 498, 509, 509, 605, 605, 643, 643], "q = (1, 0, 1/2)": [50, 51, 76, 76, 114, 114, 142, 142, 155, 155, 172, 172, 192, 192, 195, 195, 214, 214, 232, 232, 245, 245, 249, 249, 288, 288, 329, 329, 383, 383, 426, 426, 444, 444, 505, 505, 536, 536, 592, 592, 631, 631]}, "dispersion_cm-1": {"(ζ, 0, 0)": {"ζ = 0": [-46, 0, 0, 0, 57, 78, 96, 110, 118, 140, 157, 162, 167, 182, 186, 211, 213, 235, 243, 253, 255, 279, 283, 289, 299, 310, 317, 324, 335, 353, 419, 429, 447, 448, 469, 504, 506, 517, 594, 604, 640, 723], "ζ = 1/2*": [-65, 53, 57, 64, 92, 102, 105, 110, 142, 151, 162, 164, 179, 185, 188, 196, 212, 213, 230, 258, 259, 266, 275, 278, 284, 292, 318, 331, 346, 380, 422, 440, 446, 449, 486, 502, 517, 537, 583, 614, 614, 683], "ζ = 1": [-75, 53, 81, 87, 105, 119, 120, 121, 125, 161, 164, 168, 188, 199, 200, 209, 210, 216, 224, 232, 245, 249, 275, 277, 282, 284, 321, 333, 339, 355, 435, 445, 446, 490, 515, 516, 518, 543, 584, 588, 602, 635]}, "(0, ζ, 0)": {"ζ = 0": [-46, 0, 0, 0, 57, 78, 96, 110, 118, 138, 162, 163, 167, 181, 203, 211, 234, 243, 245, 253, 260, 261, 283, 285, 289, 307, 324, 335, 353, 361, 419, 428, 447, 447, 469, 506, 515, 565, 583, 604, 640, 652], "ζ = 1/2*": [-91, 84, 90, 98, 100, 109, 122, 142, 143, 150, 154, 158, 175, 178, 182, 196, 205, 216, 225, 242, 252, 259, 265, 271, 275, 314, 324, 338, 361, 371, 392, 419, 462, 468, 483, 499, 550, 565, 584, 617, 624, 631], "ζ = 1": [-75, 53, 81, 87, 105, 119, 120, 121, 125, 161, 164, 168, 188, 199, 200, 209, 210, 216, 224, 232, 245, 249, 275, 277, 282, 284, 321, 333, 339, 355, 435, 445, 446, 490, 515, 516, 518, 543, 584, 588, 602, 635]}, "(0, 0, ζ)": {"ζ = 0": [0, 0, 0, 39, 57, 78, 96, 110, 118, 138, 157, 167, 177, 186, 206, 211, 213, 239, 243, 253, 255, 265, 283, 289, 299, 317, 324, 334, 335, 353, 419, 430, 447, 469, 503, 506, 506, 516, 594, 604, 640, 643], "ζ = 1/4*": [-27, 48, 53, 66, 75, 77, 102, 103, 124, 126, 139, 154, 173, 186, 203, 210, 235, 240, 247, 248, 253, 261, 287, 298, 300, 304, 319, 335, 348, 359, 408, 418, 456, 472, 500, 503, 507, 512, 599, 606, 641, 643], "ζ = 1/2": [37, 37, 76, 76, 86, 86, 108, 108, 118, 118, 140, 140, 169, 169, 214, 214, 233, 233, 248, 248, 274, 274, 277, 277, 306, 306, 323, 323, 369, 369, 398, 398, 469, 469, 498, 498, 509, 509, 605, 605, 643, 643]}}, "density_of_states": {"bin_width_cm-1": 40, "percent_of_modes": [1, 4, 9, 10, 10, 10, 11, 6, 5, 5, 4, 4, 5, 4, 3, 5, 2, 0], "percent_imaginary": 1.8}, "mean_frequency_cm-1": null, "zero_point_energy_meV_per_atom": null, "vibrational_entropy_J_per_K_mol_atoms": null, "isochoric_heat_capacity_J_per_K_mol_atoms": null}, "structure": {"cell": {"a": 8.471, "b": 6.111, "c": 7.418, "beta": 116.46}, "sites": [["Mg", "4e", 0, 0.4712, 0.25], ["Fe", "4a", 0, 0, 0], ["F", "4e", 0, 0.1227, 0.25], ["F", "8f", 0.0229, 0.304, 0.952], ["F", "8f", 0.2476, 0.0396, 0.6364]], "relaxed_in": "r²SCAN+U (U = 2.5 eV on Fe)", "starting_structure": "a calculated one from the Materials Project"}, "ground_state": {"method": "r²SCAN+U", "program": "our DFT code", "energy_above_hull_meV_per_atom": 61, "magnetic_order": "antiferromagnetic"}, "notes_on_the_results": {"notes": ["There are imaginary modes at 4 of the 8 wavevectors that were calculated. The lowest calculated mode is 90i cm⁻¹ at q = (1/2, 1/2, 0). It has 53% of its kinetic energy on F, 31% on Mg and 16% on Fe, and moves the atoms mostly along c. So the crystal would distort at 0 K, unless zero-point motion prevents it. Heat can make such a structure stable, which harmonic phonons can't show.", "The sums over the modes don't count as values, since they need every mode to be real. With every imaginary mode, which is 1.8% of all, taken as a real one of the same size, the sums over the zone give a mean frequency of 292 cm⁻¹, a zero-point energy of 54.4 meV per atom, and at 298 K an entropy of 24.0 and a heat capacity of 20.6 J/(K·mol of atoms).", "The forces are those of its calculated antiferromagnetic order at 0 K."]}, "run_times": {"this_property": ["Our DFT code, r²SCAN+U single point, 207 runs (spin-polarised): from 12 s (28 atoms, 48 k-points) to 54 s (56 atoms, 24 k-points) on 16 vCPUs, summing to 90 min.", "Our DFT code, PBEsol+U single point, 2 runs (28 atoms, spin-polarised): 9 s (30 k-points) and 21 s (120 k-points) on 16 vCPUs (AMD EPYC).", "Our DFT code, PBEsol+U relaxation (28 atoms, 30 k-points, spin-polarised, 8 steps): 20 s on 16 vCPUs (AMD EPYC).", "Our DFT code, PBEsol+U single point with band energies, 2 runs (28 atoms, 120 k-points, spin-polarised): 32 s (bands at 61 k-points) and 46 s (bands at 111 k-points) on 16 vCPUs (AMD EPYC).", "Our DFT code, PBEsol+U DFPT permittivity and Born charges with their ground state (28 atoms, 48 k-points, further k-points of its own for the field's response, spin-polarised): 52 s on 16 vCPUs (AMD EPYC).", "phonopy, phonon spectrum and thermal properties from given force constants (14 atoms): 8 s on 4 vCPUs (AMD EPYC).", "phonopy, phonon density of states from given force constants (14 atoms): 4 s on 4 vCPUs (AMD EPYC).", "phonopy, phonon dispersion from given force constants (14 atoms): 2 s on 4 vCPUs (AMD EPYC).", "Together these used 25 vCPU-hours."]}}